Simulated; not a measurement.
{"formula": "SrTeS2", "space_group": "C2/c", "property": "Seebeck coefficient against doping and temperature", "of": {"carriers": "electrons"}, "method": {"name": "Boltzmann equation at a constant relaxation time, on HSE06's bands with spin–orbit coupling, as our own script fitted them to its levels and r²SCAN's", "program": "The DFT code and BoltzTraP2 26.3.1", "known_error": "In our tests on 16 doped crystals with gaps under 1 eV in r²SCAN, it missed 66 measured coefficients by 20 μV/K in the median, and nine in ten by under 70."}, "notes": ["BoltzTraP2 interpolated the bands from 498 k-points that symmetry leaves distinct, and misses further points near the edges by about 1 meV.", "Each mass is that of one parabolic band with as many electrons and the same conductivity or Seebeck coefficient.", "The values without an axis are for grains of all orientations side by side. In so low a symmetry the axes are the conductivity's principal ones, which are found anew at each doping and temperature.", "While one sign of carrier conducts, the coefficient depends on how the relaxation time changes with energy, and not on its length. The second set of values has scattering in proportion to the density of states, which in doped crystals missed measurements by more, nearly always falling short, and sometimes had the wrong sign.", "Doping only moves the Fermi level in the static crystal's bands, which is crude at 10²¹ per cm³. Phonon drag and polarons are left out, and whether the crystal can be so doped or so heated isn't calculated.", "The remaining notes are on the crystal's structure and ground state.", "Without spin–orbit coupling, a narrow gap in r²SCAN+rVV10 of a compound of Sb, Te, Hg or Tl can be too wide as well as too narrow."], "caution": "Some of these results are doubtful; see the notes after them.", "structure": {"cell": {"a": 8.267, "b": 7.835, "c": 7.735, "beta": 116.31}, "sites": [["Sr", "4e", 0, 0.1553, 0.25], ["Te", "4e", 0, 0.6555, 0.25], ["S", "8f", 0.2536, 0.0473, 0.6568]], "relaxed_in": "r²SCAN+rVV10", "starting_structure": "a calculated one from the Alexandria database"}, "values": {"net_doping_per_cm3": [1e+18, 1e+19, 1e+20, 1e+21], "seebeck_coefficient_microvolt_per_K": {"300 K": [-442, -247, -94, -47], "600 K": [-549, -353, -181, -89], "900 K": [-631, -435, -252, -124]}, "seebeck_coefficient_with_scattering_by_density_of_states_microvolt_per_K": {"300 K": [-400, -205, -42, -20], "600 K": [-476, -280, -100, -34], "900 K": [-534, -337, -152, -54]}, "seebeck_coefficient_by_axis_microvolt_per_K": {"best conducting": {"300 K": [-438, -243, -90, -49], "600 K": [-544, -348, -177, -91], "900 K": [-628, -432, -259, -128]}, "second": {"300 K": [-444, -249, -96, -49], "600 K": [-554, -358, -186, -90], "900 K": [-638, -442, -250, -126]}, "third": {"300 K": [-466, -272, -108, -9], "600 K": [-557, -360, -171, -26], "900 K": [-602, -405, -211, -46]}}, "conductivity_over_relaxation_time_1e18_per_ohm_m_s": {"300 K": [0.07, 0.7, 6.4, 51], "600 K": [0.064, 0.63, 6.0, 50], "900 K": [0.058, 0.58, 5.6, 50]}, "conductivity_over_relaxation_time_by_axis_1e18_per_ohm_m_s": {"best conducting": {"300 K": [0.11, 1.1, 9.2, 76], "600 K": [0.093, 0.92, 8.5, 75], "900 K": [0.084, 0.83, 8.0, 75]}, "second": {"300 K": [0.094, 0.93, 8.7, 71], "600 K": [0.087, 0.87, 8.3, 71], "900 K": [0.082, 0.82, 7.9, 70]}, "third": {"300 K": [0.01, 0.1, 1.2, 5.5], "600 K": [0.011, 0.11, 1.1, 5.2], "900 K": [0.0095, 0.094, 0.9, 4.7]}}, "undoped_seebeck_coefficient_microvolt_per_K": {"900 K": -588}, "undoped_seebeck_coefficient_with_scattering_by_density_of_states_microvolt_per_K": {"900 K": -794}, "undoped_seebeck_coefficient_by_axis_microvolt_per_K": {"best conducting": {"900 K": -580}, "second": {"900 K": -610}, "third": {"900 K": -470}}, "undoped_conductivity_over_relaxation_time_1e18_per_ohm_m_s": {"900 K": 0.0026}, "undoped_conductivity_over_relaxation_time_by_axis_1e18_per_ohm_m_s": {"best conducting": {"900 K": 0.0037}, "second": {"900 K": 0.0036}, "third": {"900 K": 0.00044}}, "undoped_carriers_of_each_sign_per_cm3": {"900 K": 3.7e+16}, "fermi_level_above_the_conduction_band_bottom_eV": {"300 K": [-0.07, -0.01, 0.1, 0.34], "600 K": [-0.2, -0.08, 0.07, 0.33], "900 K": [-0.36, -0.18, 0.02, 0.31]}, "conductivity_mass_in_electron_masses": {"300 K": [0.4, 0.41, 0.44, 0.56], "600 K": [0.44, 0.45, 0.47, 0.56], "900 K": [0.48, 0.49, 0.5, 0.56]}, "seebeck_mass_in_electron_masses": {"300 K": [0.67, 0.66, 0.72, 1.6], "600 K": [0.77, 0.78, 0.88, 1.6], "900 K": [0.97, 0.98, 1.1, 1.6]}, "highest_power_factor_over_relaxation_time_1e10_W_per_m_K2_s": {"300 K": 11, "600 K": 40, "900 K": 77}, "doping_at_that_power_factor_per_cm3": {"300 K": 1e+21, "600 K": 1e+21, "900 K": 1e+21}, "seebeck_coefficient_at_that_power_factor_microvolt_per_K": {"300 K": -47, "600 K": -89, "900 K": -124}, "with_a_coefficient_of_at_least_100_microvolt_per_K": {"highest_power_factor_over_relaxation_time_1e10_W_per_m_K2_s": {"300 K": 5.6, "600 K": 36}, "doping_at_that_power_factor_per_cm3": {"300 K": 9e+19, "600 K": 7e+20}, "seebeck_coefficient_at_that_power_factor_microvolt_per_K": {"300 K": -100, "600 K": -101}}, "gap_of_these_bands_eV": 1.45}, "ground_state": {"method": "r²SCAN+rVV10", "program": "dft", "energy_above_hull_meV_per_atom": 67, "magnetic_order": "none"}, "notes_on_the_results": {"notes": ["The bands are r²SCAN's, corrected by a fit to HSE06's own levels at 46 k-points. Near the edges the fit misses a point that is left out of it by about 2 meV, on average.", "The bands have a gap of 1.45 eV, against a gap of 0.93 eV in r²SCAN with spin–orbit coupling.", "Within 0.3 eV of their bottom, the conduction bands have minima at the zone-boundary point k = (0, 1, 0) (one valley), at the zone-boundary point k = (0, 1, 0) (one valley, 0.08 eV higher) and at the zone-boundary point k = (0, 1, 0) (one valley, 0.28 eV higher). Here k is in the reciprocal axes of the conventional cell. Valleys with a barrier of under 15 meV between them count as one.", "The undoped values hang on the gap, and the coefficient above all on the assumption that electrons and holes have the same relaxation time. At 900 K they hold only for a perfect crystal, since a real one's defects can outnumber so few carriers. At 900 K the coefficient can be tens of μV/K off, since the sums count no state over 18 kT from the Fermi level. At 300 and 600 K the gap is too wide for the sums to give them.", "The highest power factor is sought among the dopings of 10¹⁷ to 10²¹ per cm³ that give the coefficient the carriers' own sign, and leave the Fermi level within 0.5 eV of the gap. At 300, 600 and 900 K it is still rising at one of those limits. At 300 and 600 K its coefficient is under 100 μV/K in size, so the carriers' own conduction of heat would leave a poor thermoelectric."]}, "run_times": {"this_property": ["r²SCAN single point, 2 runs (8 atoms): 11 s (45 k-points) and 17 s (192 k-points) on 4 vCPUs (AMD EPYC).", "r²SCAN single point with band energies (8 atoms, 128 k-points, bands at 150 k-points): 14 s on 16 vCPUs (AMD EPYC).", "r²SCAN single point with band energies, 3 runs (8 atoms, 128 k-points): from 12 s (bands at 15 k-points) to 15 s (bands at 41 k-points) on 4 vCPUs (AMD EPYC), summing to 41 s.", "r²SCAN+SOC single point with band energies, 8 runs (8 atoms, 100 k-points): from 21 s (bands at 20 k-points) to 61 s (bands at 101 k-points) on 16 vCPUs (Intel Xeon), summing to 5.0 min.", "Gaussian-process model of a hybrid's correction to the bands, 3 runs: 1 s each on 4 vCPUs (AMD EPYC), summing to 3 s.", "HSE06+SOC single point with band energies, 2 runs (8 atoms, 3×3×3 k-mesh, light settings): 1.8 min (bands at 20 k-points) and 1.9 min (bands at 16 k-points) on 16 vCPUs (Intel Xeon).", "BoltzTraP2, band interpolation and Boltzmann transport (8 atoms, 7 bands, 498 irreducible k-points): 14 s on 4 vCPUs (AMD EPYC).", "BoltzTraP2, band interpolation and search for valleys (8 atoms, 7 bands, 498 irreducible k-points): 13 s on 4 vCPUs (AMD EPYC).", "Together these used 2.5 vCPU-hours."]}}